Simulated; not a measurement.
{"formula": "C20H17F5N2O2", "space_group": "P1", "property": "spin–orbit splittings at the band edges", "method": {"name": "r²SCAN with spin–orbit coupling", "program": "dft", "known_error": "In our tests on 11 semiconductors with no atom heavier than tellurium, r²SCAN's split-off energies were typically 5% under the measured ones (in Carrier and Wei, arXiv:cond-mat/0403409), while its gaps are usually too narrow, and its spin splittings have had only one test against measurement (Sakano et al., arXiv:1205.3005)."}, "notes": ["The bands, and so the gap, were made self-consistent with spin–orbit coupling, with no atom moved.", "Coordinates of k are in the reciprocal axes of the conventional cell.", "The remaining notes are on the crystal's structure and ground state.", "In a crystal of molecules, the gap in r²SCAN+rVV10 was typically 35 to 45% narrower than by G₀W₀ in our tests."], "caution": "The crystal's structure or ground state is in some doubt; see the notes after the results.", "values": {"r²SCAN_gap_without_the_coupling_eV": 4.21, "r²SCAN_gap_with_the_coupling_eV": 4.21, "valence_top_at": "near k = (0, 0.25, 0.17)", "conduction_bottom_at": "Γ", "valence_spin_splitting_meV": 0, "conduction_spin_splitting_meV": 0, "conduction_spin_splitting_coefficient_α_eV_Å": "under 0.05"}, "structure": {"cell": {"a": 5.772, "b": 6.657, "c": 11.336, "alpha": 101.12, "beta": 88.68, "gamma": 92.41}, "sites": [["C", "1a", 0, 0, 0], ["C", "1a", -0.0228, 0.9258, 0.558], ["C", "1a", -0.0375, 0.213, 0.3251], ["C", "1a", 0.0273, 0.521, 0.733], ["C", "1a", 0.0449, 0.9149, 0.4241], ["C", "1a", 0.4943, 0.1184, 0.8187], ["C", "1a", 0.5358, 0.5054, 0.5225], ["C", "1a", 0.5758, 0.8218, 0.9184], ["C", "1a", 0.577, 0.1046, 0.6865], ["C", "1a", 0.5449, 0.0433, 0.2387], ["C", "1a", 0.6451, 0.0115, 0.8914], ["C", "1a", 0.6221, 0.2286, 0.211], ["C", "1a", 0.7149, 0.7231, 0.9864], ["C", "1a", 0.6791, -0.0548, 0.3084], ["C", "1a", 0.7479, 0.8167, 0.5726], ["C", "1a", 0.8107, 0.2107, 0.6768], ["C", "1a", 0.8592, 0.0994, 0.9336], ["C", "1a", 0.8353, 0.3121, 0.2529], ["C", "1a", 0.9283, 0.8113, 0.0268], ["C", "1a", 0.8916, 0.0263, 0.3548], ["H", "1a", 0.0374, 0.7344, 0.0792], ["H", "1a", -0.0089, 0.6767, 0.7773], ["H", "1a", 0.049, 0.7542, 0.3801], ["H", "1a", 0.085, 0.5145, 0.6403], ["H", "1a", 0.113, 0.8433, 0.5929], ["H", "1a", 0.1652, 0.0707, 0.0317], ["H", "1a", 0.1598, 0.4581, 0.7814], ["H", "1a", 0.2207, 0.981, 0.4232], ["H", "1a", 0.3182, 0.0511, 0.8151], ["H", "1a", 0.4055, 0.5701, 0.4743], ["H", "1a", 0.4098, 0.7523, 0.8866], ["H", "1a", 0.4484, 0.1864, 0.646], ["H", "1a", 0.478, 0.5113, 0.6151], ["H", "1a", 0.4855, 0.2807, 0.8598], ["H", "1a", 0.5695, 0.3492, 0.4781], ["H", "1a", 0.6569, 0.577, 1.0078], ["H", "1a", 0.9144, 0.2486, 0.9154], ["O", "1a", 0.7518, 0.6181, 0.5198], ["O", "1a", 0.8125, 0.406, 0.7362], ["N", "1a", -0.0096, 0.1361, 0.6214], ["N", "1a", 0.5667, 0.8926, 0.6255], ["F", "1a", -0.0799, 0.4836, 0.2209], ["F", "1a", 0.1674, 0.3009, 0.3626], ["F", "1a", 0.3435, -0.0432, 0.1964], ["F", "1a", 0.4947, 0.3229, 0.1435], ["F", "1a", 0.5976, 0.7624, 0.3266]], "relaxed_in": "r²SCAN+rVV10", "starting_structure": "a measured one from the Crystallography Open Database"}, "ground_state": {"method": "r²SCAN+rVV10", "program": "dft", "energy_above_hull_meV_per_atom": 336, "magnetic_order": "none"}, "notes_on_the_results": {"notes": ["Without the coupling, neither edge is a threefold level that lies clear of the other bands, so no split-off energy is given.", "Spins at the valence edge: the band's two branches lie within 1 meV of each other. The edge is a valley away from the k-points at which time reversal makes them meet, so it has no linear coefficient.", "Spins at the conduction edge: the band's two branches lie within 1 meV of each other. Near Γ they have no splitting that is linear in k, or one with a coefficient under 0.05 eV Å.", "The remaining notes are on the crystal's structure and ground state.", "The crystal's relaxation moved far from the starting structure.", "Its volume ends 12% smaller and its cell's b ends 11% shorter than in the measured structure from which it began. The calculation leaves out thermal and zero-point expansion."]}, "run_times": {"this_property": ["r²SCAN single point, 2 runs (46 atoms): 9 s (24 k-points) and 26 s (100 k-points) on 16 vCPUs (AMD EPYC).", "r²SCAN single point with band energies, 2 runs (46 atoms, 24 k-points): 17 s (bands at 22 k-points) and 33 s (bands at 107 k-points) on 16 vCPUs (AMD EPYC).", "r²SCAN+SOC single point with band energies (46 atoms, 24 k-points, with a search for the band edges over many further k-points): 1.7 min on 16 vCPUs (AMD EPYC).", "Together these used 50 vCPU-minutes."]}}